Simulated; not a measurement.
{"formula": "PbBr2", "space_group": "Pnma", "property": "the band gap as a Kohn–Sham gap plus an explicit derivative discontinuity", "method": {"name": "the GLLB-SC potential, starting from the crystal as relaxed in r²SCAN+rVV10", "program": "GPAW 26.7.0", "run_in": "GLLB-SC", "in_general": "Kuisma and colleagues' potential (2010) models exact exchange, and jumps when an electron is added. It runs self-consistently on the ground state's structure, in any antiferromagnetic order, without spin–orbit coupling. Against measured gaps (Tran and Blaha's list, 2017), at measured cells, ours err by 0.35 eV without bias for 29 common s–p semiconductors. They average 0.8 eV too high for 19 wide-gap insulators, and 0.9 too low for four copper(I) compounds. GPAW gives the levels and the discontinuity, and our own scripts find the band edges. Any check in JDFTx uses pseudopotentials from an atomic solver of our own, since it can't read GPAW's files."}, "structure": {"cell": {"a": 8.004, "b": 4.725, "c": 9.581}, "sites": [["Pb", "4c", 0.2344, 0.25, 0.0895], ["Br", "4c", 0.0172, 0.25, 0.8384], ["Br", "4c", 0.1419, 0.25, 0.4206]], "relaxed_in": "r²SCAN+rVV10", "starting_structure": "a measured one from the Crystallography Open Database"}, "values": {"band_gap_in_GLLB-SC_in_eV": 5.34, "excess_of_the_least_direct_gap_over_the_band_gap_in_GLLB-SC_in_eV": 0.1}, "notes_on_the_results": {"notes": ["Band gap in GLLB-SC, by GPAW, on the structure that r²SCAN+rVV10 gave: 5.34 eV, indirect, from a point near k = (0.44, 0.42, 0.05) to a point near k = (0.35, 0, 0.44). The least direct gap is 5.44 eV, at a point near k = (0.34, 0.31, 0). Here k is in the reciprocal axes of the conventional cell.", "The Kohn–Sham levels lie 3.77 eV apart, and the derivative discontinuity raises the empty ones by 1.57 eV.", "Band gap in r²SCAN+rVV10 itself, by our DFT code in the ground state: 3.54 eV, indirect, from a point near k = (0.39, 0.45, 0.03) to a point near k = (0.37, 0, 0.41)."]}, "run_times": {"this_calculation": ["GPAW, GLLB-SC ground state and band-edge search (12 atoms, 45 k-points): 6.2 min on 16 vCPUs (Intel Xeon)."]}}